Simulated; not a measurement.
{"formula": "Ba3LaRhO6", "space_group": "R-3c", "property": "dielectric response", "method": {"name": "r²SCAN perturbation theory, at 0 K", "program": "dft", "known_error": "In our tests against measurements, in r²SCAN, electronic permittivities under 5, in transition metals' compounds, were typically 10% off (4 crystals), and static ones under 20 were 4% off (85, mostly measured at room temperature)."}, "notes": ["The indices and the reflectance, at normal incidence, hold well below the gap and above the vibrations, and the polarisability is by Clausius and Mossotti's relation. A single permittivity is a mean over directions, and the single index and the reflectance follow from the mean electronic permittivity. The principal indices are listed lowest first, and the birefringence is their spread.", "Tensors have x along a and y in the plane of a and b, and a Born tensor is that of the atom at its site's listed position, with a row for each direction of the field.", "The listed frequencies are harmonic, at Γ and transverse, with each degenerate set given once. Stability away from Γ wasn't calculated.", "The remaining notes are on the crystal's structure and ground state.", "In our tests on compounds of Rh, Ir, Pd, Pt or Au with oxygen or a halogen, the gap in r²SCAN was typically 30 to 50% narrower than HSE06's, which may itself be too wide."], "structure": {"cell": {"a": 10.356, "c": 11.926}, "sites": [["Ba", "18e", 0.3692, 0, 0.25], ["La", "6a", 0, 0, 0.25], ["Rh", "6b", 0, 0, 0], ["O", "36f", 0.0203, 0.1736, 0.3934]], "relaxed_in": "r²SCAN", "starting_structure": "a guess, made by putting other elements into another crystal's structure, and relaxing or resizing it with learned potentials"}, "values": {"static_permittivity": 17.2, "electronic_permittivity": 4.79, "ionic_permittivity": 12.4, "refractive_index": 2.19, "principal_refractive_indices": [2.14, 2.14, 2.284], "birefringence": 0.144, "reflectance_below_the_gap": 0.139, "electronic_polarisability_Å3_per_formula_unit": 24.6, "static_permittivity_tensor": [[16.6, 0, 0], [0, 16.6, 0], [0, 0, 18.4]], "electronic_permittivity_tensor": [[4.58, 0, 0], [0, 4.58, 0], [0, 0, 5.22]], "born_charges_e": [{"site": "Ba", "mean": 2.85, "tensor": [[2.81, 0, 0], [0, 3.22, 0.56], [0, 0.42, 2.51]]}, {"site": "La", "mean": 4.03, "tensor": [[2.64, 0, 0], [0, 2.64, 0], [0, 0, 6.8]]}, {"site": "Rh", "mean": 1.45, "tensor": [[1.38, 0, 0], [0, 1.38, 0], [0, 0, 1.59]]}, {"site": "O", "mean": -2.34, "tensor": [[-1.87, 0.45, -0.14], [0.35, -2.49, 0.28], [-0.16, 0.3, -2.65]]}], "infrared_active_frequencies_cm-1": [86, 90, 103, 121, 136, 140, 148, 202, 245, 283, 303, 335, 355, 359, 383, 421, 462], "permittivity_that_each_adds": [0.06, 0.04, 0.51, 1.06, 3.5, 0.9, 0.94, 2.47, 0.0, 0.05, 0.17, 0.0, 0.01, 1.36, 0.0, 1.22, 0.14], "other_optical_frequencies_cm-1": [76, 85, 87, 87, 110, 120, 128, 158, 174, 191, 192, 202, 233, 270, 276, 320, 356, 358, 399, 437, 447, 454, 478, 501, 519], "highest_polar_longitudinal_frequency_cm-1": 531}, "ground_state": {"method": "r²SCAN", "program": "dft", "energy_above_hull_meV_per_atom": 0, "magnetic_order": "none"}, "notes_on_the_results": {"notes": ["Of the 12.4 that the ions add to the mean permittivity, 3.50 comes from the vibration at 136 cm⁻¹ (kinetic energy 48% Rh, 26% O and 23% Ba), 2.47 from that at 202 cm⁻¹ (42% La, 28% O and 27% Rh) and 1.36 from that at 359 cm⁻¹ (64% O and 35% Rh). The lowest vibration that adds 0.1 or more is at 103 cm⁻¹ (54% Ba, 23% La and 17% Rh), and adds 0.51. The polar vibrations' mean frequency, weighted by what each adds and taken over inverse squares, is 160 cm⁻¹.", "The lowest optical vibration's kinetic energy is 56% Ba and 40% La, and the highest one's 100% O.", "The structure's symmetry forbids piezoelectricity."]}, "run_times": {"this_property": ["r²SCAN DFPT Γ-point phonons, permittivity and Born charges with their ground state (22 atoms, 54 k-points, further k-points of its own for the field's response): 72 s on 16 vCPUs (AMD EPYC)."]}}